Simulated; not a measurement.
{"formula": "NdAgPb", "space_group": "P6_3mc", "property": "band gap", "method": {"name": "HSE06, without phonons or spin–orbit coupling", "program": "our DFT code", "known_error": "In our tests HSE06 closed several narrow gaps, of up to 0.3 eV, and an optical one of 0.75 eV. A zero can also be false where the real crystal has a lower symmetry."}, "notes": ["The remaining notes are on the crystal's structure and ground state.", "Nd is calculated as trivalent, with its 4f electrons held in the core, so their moment and levels are left out. Its PAW file is pslibrary's, regenerated with an added f projector that was set by agreement with VASP.", "The ground state's values with spin–orbit coupling are our DFT code's without it, plus the changes that VASP finds in r²SCAN, since our DFT code can't add it with our PAW files that hold 4f electrons in the core."], "values": {"band_gap_eV": 0.0}, "structure": {"cell": {"a": 4.853, "c": 7.733}, "sites": [["Nd", "2a", 0, 0, 0], ["Ag", "2b", "1/3", "2/3", 0.1899], ["Pb", "2b", "1/3", "2/3", 0.7815]], "relaxed_in": "r²SCAN", "starting_structure": "a calculated one from the Materials Project"}, "ground_state": {"method": "r²SCAN", "program": "our DFT code", "energy_above_hull_meV_per_atom": 0, "band_gap_eV": 0.0, "band_gap_with_spin_orbit_eV": 0.0, "magnetic_order_without_4f_moments": "none"}, "run_times": {"this_property": ["Our DFT code, HSE06 single point with band energies (6 atoms, 144 k-points, bands at 2 k-points): 53 s on 16 vCPUs (AMD EPYC)."]}}